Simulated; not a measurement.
{"formula": "Ag2CdSiTe3Se", "space_group": "Cm", "property": "Pockels effect", "method": {"name": "r²SCAN perturbation theory for χ⁽²⁾, the Raman tensors and the Born charges, and r²SCAN+rVV10 finite displacements for the vibrations at Γ, in a clamped cell at 0 K and at low optical frequency", "program": "The DFT code, with our own scripts for combining those by Veithen, Gonze and Ghosez's formula", "known_error": "The error of these figures isn't known, since our tests against measurement counted no such run."}, "notes": ["The values leave out spin–orbit coupling.", "The remaining notes are on the crystal's structure and ground state.", "r²SCAN+rVV10 puts Cu's and Ag's filled d levels too high, so such a compound's gap is typically 0.6 to 1.1 eV too narrow, and can close.", "With spin–orbit coupling a gap in r²SCAN+rVV10 is usually too narrow, so it needn't be nearer the real one than the gap without."], "caution": "Some of these results are doubtful; see the notes after them.", "values": {"largest_r_pm_per_V": null, "largest_n3r_pm_per_V": null, "largest_n3r_over_the_permittivity_along_the_field_pm_per_V": null}, "structure": {"cell": {"a": 8.649, "b": 8.768, "c": 7.509, "beta": 124.24}, "sites": [["Ag", "4b", 0, 0.2339, 0], ["Cd", "2a", 0.508, 0, 0.4807], ["Si", "2a", 0.0165, 0, 0.4788], ["Te", "2a", 0.6615, 0, 0.2288], ["Te", "4b", 0.1205, 0.2275, 0.7269], ["Se", "2a", 0.1258, 0, 0.262]], "relaxed_in": "r²SCAN+rVV10", "starting_structure": "a calculated one from the Open Quantum Materials Database"}, "ground_state": {"method": "r²SCAN+rVV10", "program": "dft", "energy_above_hull_meV_per_atom": 41, "magnetic_order": "none"}, "notes_on_the_results": {"notes": ["This run failed a check, so its figures are only in these notes, as calculated, and aren't given as values. In r²SCAN+rVV10 the least direct gap is only 0.69 eV, under our limit of 0.7 eV, below which a response of third order depends strongly on the gap, and may not be converged.", "The electrons' response keeps r²SCAN's own gap, which is about 0.7 eV on its k-mesh, though a mesh can miss the band edges. The cell is clamped, as above its acoustic resonances, so the part that a piezoelectric strain adds is left out.", "r in pm/V, with its electrons' and its ions' parts in brackets, and x along a, y along b and z normal to both: r₂₃ = −6.02 (−5.55, −0.47), r₁₁ = +5.97 (+5.39, +0.58), r₄₂ = −5.85 (−5.52, −0.33), r₁₃ = +5.26 (+4.06, +1.20), r₅₁ = +4.11 (+3.78, +0.33), r₃₁ = +2.83 (+2.61, +0.22), and the other independent entries are smaller.", "The largest coefficient for any polarisation of the light and direction of the field is 10.7 pm/V, for light polarised at θ = 61° from z and φ = 0° from x, and a field at θ = 55° from z and φ = 0° from x. The clamped permittivity along that field is 11.6.", "Of that coefficient, taken as positive, the electrons give +9.61 pm/V and the ions +1.07. The ions' largest parts come from the vibrations at 163 cm⁻¹ (+0.64 pm/V, with its kinetic energy 69% on Se, 12% on Te and 12% on Cd), 334 cm⁻¹ (−0.34 pm/V, with 88% on Si) and 116 cm⁻¹ (+0.21 pm/V, with 32% on Ag, 31% on Cd and 29% on Te).", "The electrons' refractive index n at low frequency is 2.902 for light polarised at θ = 69° from z and φ = 180° from x; 2.987 along b; 3.014 at θ = 21° from z and φ = 0° from x (x lies along a, and z is normal to a and b). A field E changes the refractive index n by −n³rE/2.", "The product n³r reaches 280 pm/V, for about the same light and field as r.", "The ratio of n³r to the clamped permittivity along the field reaches 24.2 pm/V, for about the same light and field as r."]}, "run_times": {"this_property": ["r²SCAN DFPT Raman tensors and χ⁽²⁾ with their ground state (8 atoms, 48 k-points, 294-point k-mesh for the density and further k-points of its own for the field's response): 25 min on 16 vCPUs (AMD EPYC).", "r²SCAN+rVV10 finite-difference Γ-point phonons with their ground state (8 atoms, 180 k-points): 3.7 min on 16 vCPUs (AMD EPYC).", "r²SCAN DFPT permittivity and Born charges with their ground state (8 atoms, 180 k-points, further k-points of its own for the field's response): 2.1 min on 16 vCPUs (AMD EPYC).", "Together these used 8.3 vCPU-hours."]}}